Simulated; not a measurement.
{"formula": "PuTiO5", "space_group": "C2/m", "property": "Bader charges", "method": {"name": "r²SCAN+U (U = 1 eV on Pu and 1.4 eV on Ti), with Bader's analysis of the density", "program": "our DFT code", "known_error": "In our tests on over 100 crystals, our DFT code's and VASP's mean charges of an element differed by 0.01 e in the median, and by about 0.3 e at most, in perchlorates, where our DFT code's match a calculation with all the electrons."}, "notes": ["Sites are numbered by element in the order of the structure's list, and are given only where an element's atoms differ by 0.05 e or more.", "A Bader charge is not an oxidation state: in a salt it's usually smaller, and in an alloy it also counts how the atoms share the space.", "Our own script averages the atoms' charges, and gives any maximum of the density on a bond between two like atoms of a non-metal or metalloid to those atoms.", "The values leave out spin–orbit coupling.", "The remaining notes are on the crystal's structure and ground state.", "An order of f orbitals can distort a crystal far more here than it really does.", "r²SCAN+U can choose the wrong magnetic order, or give one to a crystal that really has none."], "caution": "The crystal's structure or ground state is in some doubt; see the notes after the results.", "values": {"mean_charges_e": {"Pu": 2.78, "Ti": 2.41, "O": -1.04}, "charges_of_unlike_sites_e": {"O1": -1.16, "O2": -0.89, "O3": -1.13}, "mean_basin_volumes_Å3": {"Pu": 14.3, "Ti": 6.9, "O": 13.8}}, "structure": {"cell": {"a": 9.949, "b": 3.717, "c": 6.291, "beta": 129.17}, "sites": [["Pu", "2a", 0, 0, 0], ["Ti", "2d", 0, 0.5, 0.5], ["O", "2c", 0, 0, 0.5], ["O", "4i", 0.2314, 0, 0.2853], ["O", "4i", 0.4619, 0, 0.1597]], "relaxed_in": "r²SCAN+U (U = 1 eV on Pu and 1.4 eV on Ti)", "starting_structure": "a calculated one from the Alexandria database"}, "ground_state": {"method": "r²SCAN+U", "program": "our DFT code", "energy_above_hull_meV_per_atom": 147, "magnetic_order": "antiferromagnetic"}, "notes_on_the_results": {"notes": ["The remaining notes are on the crystal's structure and ground state.", "The crystal's relaxation began in space group Immm with 7 atoms in the primitive cell, and didn't keep that symmetry.", "The ground state's moments on plutonium are the spins alone, without the orbital moments that spin–orbit coupling brings. The real moments on plutonium, and their order, may be quite different, or they may vanish."]}, "run_times": {"this_property": ["Our DFT code, r²SCAN+U single point with Bader charges (14 atoms, 200 k-points, spin-polarised): 30 s on 16 vCPUs (Intel Xeon)."]}}